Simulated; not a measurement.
{"material": "amorphous Hf₅₂La₄₈ oxide", "family": "amorphous high-κ oxides", "design": {"base": "Hf", "second": "La", "second_percent": 48, "third": null, "third_percent": 0, "fourth": null, "fourth_percent": 0, "nitrogen": 0}, "nominal_atomic_percent": {"Hf": 18.84, "La": 17.39, "O": 63.77}, "method": "The learned potential PET-MAD-S 1.6 cooled 6 melts of about 101 atoms (starting temperature 4400 to 4500 K) at 96 to 98 K/ps, with its pressure corrected to DFT's, to 45% of their starting temperature, and then to 300 K in a few ps. r²SCAN+rVV10 then relaxed each glass's atoms and volume at 0 K. Springs kept the hot anions from pairing. So fast a quench leaves more disorder than a real glass has, and the composition may really crystallise or unmix. VASP then calculated the cells in r²SCAN+rVV10 at one k-point, without spin. A cell counts as relaxed if no force is over 0.15 eV/Å. A learned potential proposes how the ions follow a strain or a field, and directions in which it slides are pinned. That can leave one cell's modulus a fifth too high. The moduli are Voigt's averages, an upper bound. Neighbours are counted within 1.32 times the cation's usual distance to its three nearest anions, and their means are over the cations. The mean bond length averages each kind of bond's median. The formation energy is from the elements' crystals and molecules, whose runs had their own cutoff and k-meshes, with no correction. The electrons' responses are plain r²SCAN's. The spectrum is of independent electrons on a finer mesh, with the empty bands raised by HSE06's shift. Tauc's line is fitted where α is 30,000 to 200,000 per cm, and no gap is given where it ends well below the cells' lowest transitions. The index is at 633 nm, from ε∞ in a finite field, with that spectrum's dispersion.", "check_against_measurements": {"summary": "Against measurements on dense films and bulk glasses of oxides and oxynitrides, this method's mean error, and its root-mean-square error in a change, were: density 1% low and 5% (45 cases); Young's modulus 18% low and 21% (29 cases); index 1% high and 3% (34 cases); dielectric constant κ 3% low and 37% (76 cases); Tauc gap 13% low and 23% (31 cases, and 1 with no value). Over amorphous materials of all sorts, they were 1% high and 2% for 50 bond lengths, and 1% high and 13% for 53 coordination numbers. No formation energy or thermal conductivity was compared.", "properties": {"density": {"bar": "met", "least_change_taken_as_resolved": "12%"}, "Young's modulus": {"bar": "missed, with an error in a change of 21% (23% among films), against a bar of 11% and 64% for predicting no change", "least_change_taken_as_resolved": "26%"}, "refractive index": {"bar": "missed, with an error in a change of 4.1% among films, against a bar of 3.5% and 19% for predicting no change", "least_change_taken_as_resolved": "7%"}, "dielectric constant κ": {"bar": "missed, with an error in a change of 37% (45% among films), against a bar of 15% and 90% for predicting no change", "least_change_taken_as_resolved": "57%"}, "Tauc gap": {"bar": "missed, with an error in a change of 23%, against a bar of 9% and 39% for predicting no change", "least_change_taken_as_resolved": "26%"}, "mean bond length": {"bar": "missed, with an error in a change of 2.7% among films, against a bar of 2% and 22% for predicting no change", "least_change_taken_as_resolved": "4%"}, "mean coordination number": {"bar": "missed, with an error in a change of 13% (15% among films), against a bar of 10% and 69% for predicting no change", "least_change_taken_as_resolved": "17%"}}}, "known_limit": "In the comparison with measurements, five of nine films with much La or Zr had a calculated κ of 1.6 to 1.8 times the measured one, though two of LaLuO₃ had a third too little. So a rise in κ that comes from adding either may not be real.", "density_g_per_cm3": {"mean": 7.703, "standard_error": 0.069, "cells": 6}, "youngs_modulus_gpa": {"mean": 98.733, "standard_error": 6.344, "cells": 6}, "refractive_index": {"mean": 2.048, "standard_error": 0.007, "cells": 4}, "static_dielectric_constant": {"mean": 21.273, "standard_error": 1.19, "cells": 4}, "tauc_gap_ev": {"mean": 5.408, "standard_error": 0.029, "cells": 4}, "mean_coordination": {"mean": 6.527, "standard_error": 0.066, "cells": 6}, "mean_bond_length_angstrom": {"mean": 2.307, "standard_error": 0.005, "cells": 6}, "formation_energy_ev_per_atom": {"mean": -3.755, "standard_error": 0.008, "cells": 6}, "reuss_lower_bound_on_youngs_modulus_gpa": 74.704, "neighbours": {"Hf": {"O": {"number": 5.974, "median_distance_angstrom": 2.089}}, "La": {"O": {"number": 7.123, "median_distance_angstrom": 2.503}}, "O": {"Hf": {"number": 1.76, "median_distance_angstrom": 2.089}, "La": {"number": 1.951, "median_distance_angstrom": 2.503}}}, "spectrum": {"note": "Near and below the gap it includes the defect states that so fast a quench leaves.", "photon_energy_ev": [4.4, 4.9, 5.4, 5.9, 6.4, 6.9, 7.4, 7.9, 8.4], "epsilon_2": [0.0, 0.001, 0.049, 0.372, 1.379, 3.125, 4.459, 4.74, 4.845]}, "notes_on_the_results": {"remarks": ["HSE06's highest filled and lowest empty levels at Γ, which may be a defect's, lie 5.16, 4.89, 5.09, 4.93 eV apart in the cells. It puts the six levels on each side of the gap 1.13 eV further apart, on average, than r²SCAN does.", "Tauc's line is fitted to the cells' mean r²SCAN spectrum of independent electrons, raised by that much, where α is 30,000 to 200,000 cm⁻¹. α first reaches 10,000 cm⁻¹ at 5.55 eV and 100,000 cm⁻¹ at 6.20 eV.", "The cells' own indices are 2.051, 2.030, 2.048, 2.064, and those cells' mean density is 7.623 g/cm³."]}, "run_times": ["melt and quench on the learned potential PET-MAD-S 1.6 (with VASP's single points, to correct its pressure), 6 runs (97 to 102 atoms): 5,860 to 18,963 s each on 4 vCPUs (AMD EPYC).", "r²SCAN+rVV10 relaxation in VASP, 6 runs (97 to 102 atoms): 567 to 8,546 s each on 16 vCPUs (AMD EPYC, Intel Xeon).", "r²SCAN response to a field in VASP, 4 runs (97 to 102 atoms): 1,999 to 4,645 s each on 16 vCPUs (AMD EPYC, Intel Xeon).", "r²SCAN+rVV10 force constants in VASP, 4 runs (97 to 102 atoms): 1,140 to 1,541 s each on 16 vCPUs (AMD EPYC, Intel Xeon).", "r²SCAN+rVV10 elastic constants in VASP, 6 runs (97 to 102 atoms): 1,437 to 6,897 s each on 16 vCPUs (AMD EPYC).", "HSE06 levels in VASP, 4 runs (97 to 102 atoms): 555 to 710 s each on 16 vCPUs (AMD EPYC).", "r²SCAN optical spectrum in VASP, 4 runs (97 to 102 atoms): 879 to 1,340 s each on 16 vCPUs (AMD EPYC, Intel Xeon)."]}